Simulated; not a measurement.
{"formula": "SrNiZnGa", "space_group": "R3m", "property": "optical response and colour of a metal", "method": {"name": "r²SCAN", "program": "dft", "known_error": "In our tests on 21 metals, its reflectance near 633 nm missed the measured one by 4 percentage points in the median, but by 19 to 28 in copper, TiN and AuAl₂, and in an earlier test by 38 in VN."}, "notes": ["The spectrum is that of independent particles, without local fields or spin–orbit coupling. The free electrons' damping isn't calculated, but taken as 0.1 eV. The transitions between bands are smeared by 0.1 eV, and their lifetimes, which would smooth peaks and dips, are left out.", "A reflectance is a flat surface's at normal incidence, and the colour is that of its mirror reflection in daylight. They and ε are means over polarisations. The film is free-standing and has that mean ε, and the sunlight is AM1.5G. The sphere is far smaller than the wavelength, and a value for a range is a mean over photon energy. The dip is the lowest clear local minimum from 390 to 750 nm, and its place is only rough.", "The lowest plasmon is taken as the first energy at which ε₁ rises through zero with an ε₂ under 2, or under 5 if that zero is sharp. The strongest peak of energy loss can lie far higher. Over 8 eV ε₁ often grazes zero, so the plasmon can be many eV wide, and another zero could have counted. Its energy hasn't been tested against measurement."], "structure": {"cell": {"a": 4.224, "c": 16.293}, "sites": [["Sr", "3a", 0, 0, 0], ["Ni", "3a", 0, 0, 0.1852], ["Zn", "3a", 0, 0, 0.8105], ["Ga", "3a", 0, 0, 0.5192]], "relaxed_in": "r²SCAN", "starting_structure": "a calculated one from the Alexandria database"}, "values": {"unscreened_plasma_energy_of_free_electrons_eV": 5.03, "least_unscreened_plasma_energy_over_polarisations_eV": 2.63, "polarisation_of_plasmon_and_onset": "across c", "lowest_plasmon_eV": 11.71, "interband_onset_eV": null, "reflectance_percent": {"450 nm": 50, "550 nm": 48, "633 nm": 53, "650 nm": 55}, "permittivity_at_633_nm": {"ε1": -4.0, "ε2": 8.8}, "dip_in_reflectance": {"wavelength_nm": 520, "reflectance_percent": 47}, "interband_ε2": {"0.5 eV": 59, "0.75 eV": 31, "1 eV": 18, "1.25 eV": 14, "1.5 eV": 10, "2 eV": 8.6, "3 eV": 5.0, "5 eV": 4.4}, "plasmonic_quality_−ε1/ε2_at_633_nm": 0.45, "colour_CIELAB": {"L*": 76, "a*": 3, "b*": 1, "C*": 3}, "sunlight_absorbed_by_an_opaque_piece_percent": 40, "daylight_through_a_10_nm_film_percent": 44, "width_of_hyperbolic_range_eV": 0.0, "absorption_of_a_small_sphere_in_water_um2_per_um3": {"400 to 700 nm": 32, "700 to 1350 nm": 6.5}, "mean_interband_ε2_from_800_to_2500_nm": 23}, "ground_state": {"method": "r²SCAN", "program": "dft", "energy_above_hull_meV_per_atom": 36, "magnetic_order": "none"}, "notes_on_the_results": {"notes": ["The free electrons' plasma energy is 5.03 eV (5.9 across c and 2.6 along c). The plasmon is given for light polarised across c, where the crystal conducts best. That polarisation's ε₁ first rises through zero at 3.19 eV, but with an ε₂ of 5.1 that is too damped to count as a plasmon. The lowest zero that is sharp, or has little loss, is the plasmon at 11.71 eV.", "Up to 8 eV, the mean ε₂ of the transitions between bands has local peaks of 7.9 at 4.1 eV and 6.0 at 5.8 eV. For light polarised across c, the ε₂ of the transitions between bands is already over 1 at 0.3 eV, the lowest energy that is looked at, so no onset is given. A clear window, in which it stays under 1 just above the plasmon, is looked for only where the plasmon lies under 5 eV.", "At 633 nm, by axis, ε is −6.8 + 8.5i across c and 1.8 + 9.3i along c. Depending on the polarisation, it reflects 61% across c and 38% along c, a contrast of 24 points by the unrounded values.", "Between 0.5 and 5 eV, a small sphere of it in water absorbs with its most prominent peak at 4.76 eV, where its cross-section for each volume is 98 μm² per μm³ and ε is −2.2 + 3.5i for the polarisation that absorbs most. The sphere's plasmon needs ε₁ near −3.5 and a small ε₂.", "From 3.77 eV to 5.92 eV, ε₁ is negative for one polarisation and positive for another, and that is the widest of several such stretches. But to count as hyperbolic it has to be larger in size than ε₂ in both, and no such range is 0.05 eV wide. Within that stretch it comes nearest at 4.25 eV, where ε is −4.6 + 7.8i across c and 3.1 + 5.4i along c."]}, "run_times": {"this_property": ["r²SCAN single point with independent-particle optics (4 atoms, 700 k-points, 175-point k-mesh for the optics, 62 bands, k·p interpolation between the k-points): 44 s on 4 vCPUs (AMD EPYC)."]}}